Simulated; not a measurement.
{"subject": "A step of wet etching: the Si–N bond of Si(NHSiH₃)₃–NH₂, attacked in water by water, helped by NH₃, with 3 further water molecules", "context": "The cluster is a free molecule that stands for one site of silicon nitride, with no lattice to hold it. The etchant is met in ammonia and the SC-1 clean. Clusters and etchants are crossed systematically, so this needn't be a workable etch, and one step's rate isn't a film's etch rate.", "cluster_smiles": "[SiH3]N[Si:1](N[SiH3])(N[SiH3])[NH2:2]", "etchant_smiles": "[OH2:3].N", "numbered_atoms": "1 is the centre, 2 leaves it, and 3 or an atom like it attacks. Protons on N, O, S and halogens are free to move, so the names are of the starting forms.", "total_charge": 0, "method": {"search": "A learned potential (OrbMol-v2), with a correction for the solvent that we fitted to DFT, searched at random for the complexes, intermediates and saddles, with protons passing directly or by way of the other molecules. It kept only paths on which the named etchant breaks the named bond, though a water may bind the centre too, and which leave the cluster's other bonds whole. So an attack by another of the molecules, on another bond or on a capping group may be faster. Most of that search ran on a quicker network that we taught to copy the potential, which then refined the lowest. All structures are closed shells, so no path by way of radicals, or of the solid's own electrons and holes, was searched.", "structures_and_vibrations": "B3LYP-D4 in PySCF, in a C-PCM continuum of water with SMD's radii (but at least 2 Å for metals), then converged the lowest candidates, followed each saddle downhill to both its ends by relaxations in short steps, and gave the vibrations, by differences of its forces. Its basis is def2-SVP on H to F, and def2-TZVP on heavier atoms without the main groups' f functions, with diffuse functions on N, chalcogens and halogens. Every structure, vibration and energy here is from DFT or beyond. ", "energies": "Final energies are single points by PySCF, in the def2-TZVPD basis with density fitting, in SMD's continuum of water at 25 °C, with SMD18's radii for Br and I and at least 2 Å for each metal. Elements past Kr have def2's scalar-relativistic core potentials, and there is no other relativity, no spin–orbit coupling and no counterpoise correction. The second continuum is C-PCM, with 1.2 times the van der Waals radii (1.32 Å for H, and at least 2.4 Å for metals) and no surface tensions. The values in a vacuum are on the same structures. There most ions with two or more negative charges don't bind their last electrons, which only the basis holds in. CCSD(T) is a composite estimate of its basis limit in a vacuum, with ωB97M-V's solvation energy added: Hartree–Fock in quadruple zeta, MP2's correlation extrapolated from triple and quadruple zeta (both by PySCF), and Psi4's DLPNO-CCSD(T) less its local MP2 in triple zeta, with its normal cut-offs, but for a tight one on pairs and looser ones on triples. The bases are jun-cc-pV(n+d)Z for H, B to F and Al to Cl, cc-pwCVnZ for the d block, and aug-cc-pwCVnZ less its highest diffuse shell for the heavier p block, with core potentials from Cu on. The d block's outer cores and the heavier p block's d shells are correlated, and other cores are frozen. On 14 small reactions of ours, the local approximation was 0.014 eV (0.6% of their mean size) from canonical CCSD(T) on average, and at most 0.04 eV (3%), and bound every complex a little too weakly.", "charges_and_bond_orders": "Charges, Wiberg's bond orders (both in intrinsic atomic orbitals) and frontier levels are ωB97M-V's in SMD. Atoms are numbered by their lines in that point's own structure, and angles are in degrees.", "free_energies": "A free energy adds to each method's energy the zero-point and thermal terms of a rigid rotor and harmonic oscillator, with Grimme's free-rotor entropy for soft modes, at 1 mol/L. Each state is the lowest arrangement that was found for it, with no symmetry number or entropy of conformers, so values are for one bond. Changes of conformer and of hydrogen bonds, the moves of protons away from an intermediate's centre or within the reactants' and products' complexes, and a metal's uptake of water are all taken to be fast.", "barriers_and_rates": "The barrier is the largest rise in free energy along the path, from the separate reactants, their complex, or any intermediate that is reached before that rise's top. B3LYP-D4, with estimated thermal terms, judges which minima off the path are so reached. But where such a minimum seemed deep enough to raise the barrier, and its way in lay within about 30 kJ/mol of that top, ωB97M-V at 25 °C settles it for all methods. Every method's barrier is along the path that is lowest by ωB97M-V, which needn't be its own lowest. Rates are Eyring's, with no tunnelling or recrossing. The continuum is that of pure water at 25 °C at every temperature, which is a rough stand-in for a hot or concentrated bath, and its own entropy is counted in the energy. Bringing molecules together costs a gas's entropy here, so a barrier from the separate reactants probably grows too fast with temperature, by roughly 15 kJ/mol in 100 K, and these rates give no reliable activation energy."}, "known_errors": "These calculations missed their check against measurements, in every method. On 31 measured rates of molecules in water, ωB97M-V's barriers are 13 kJ/mol (17%) off on average, which is over a hundredfold in rate. It orders 49 of 53 clearly different pairs of molecules' rates rightly, but its differences are about as far off as the measured ones are large. Against 19 etch rates of Si, Ge and their compounds, each taken as one site's barrier, it's 27 kJ/mol (30%) off, and orders only 16 of 21 clear pairs rightly, so it doesn't predict selectivities. Its 22 activation energies are 30 kJ/mol (51%) too low on average. No molecule tested an oxidation, fluoride's attack on Si, or any bond of Si or Ge but Si–O, and nothing tested HfO₂, ZrO₂, a low-k film or any III–V compound but AlN. For Si–N bonds, ωB97M-V's barriers are 38 kJ/mol (40%) too low on average against six etch rates of silicon nitride, and they wrongly make it faster than silica in dilute HF. Water's own path also runs in such a bath, so a barrier above water's doesn't mean that this etchant slows the step. In our own tests, three new searches in place of the one, with an earlier and less thorough way of following them up, moved 102 barriers by 4 kJ/mol (6%) on average, 13 of them by over 10, and by at most 26. Converging and vibrating the structures again in a triple-zeta basis on every atom moved 21 smaller cases' barriers by 1.2 kJ/mol (1.4%) on average, and by at most 4. The forces leave out the grid's response. Adding it, on a finer grid, moved 34 structures' free energies by 0.3 kJ/mol on average (0.4% of a typical barrier), and by at most 3.", "separate_reactants": {"about": "The zero of every level is the cluster alone at 1 mol/L, and the etchant together with its waters at 1 mol/L, each in the continuum.", "cluster": {"centre": "Si2", "centre's_charge": 1.76, "centre's_neighbours": [{"atoms": "Si2–N1", "group": "NH₂, which leaves", "length_ang": 1.716, "bond_order": 0.82, "charge": -1.05, "hydrogen_bonds_accepted": 0}, {"atoms": "Si2–N3", "group": "NH(Si)", "length_ang": 1.729, "bond_order": 0.73, "charge": -1.2, "hydrogen_bonds_accepted": 0, "angle_from_the_leaving_atom": 116}, {"atoms": "Si2–N5", "group": "NH(Si)", "length_ang": 1.72, "bond_order": 0.76, "charge": -1.19, "hydrogen_bonds_accepted": 0, "angle_from_the_leaving_atom": 109}, {"atoms": "Si2–N7", "group": "NH(Si)", "length_ang": 1.724, "bond_order": 0.75, "charge": -1.2, "hydrogen_bonds_accepted": 0, "angle_from_the_leaving_atom": 110}], "highest_filled_eV": -9.426, "lowest_empty_eV": 0.859}, "etchant_with_its_waters": {"molecules": "NH₃ + 4 H₂O", "highest_filled_eV": -10.638, "imaginary_modes_counted_as_real_per_cm": ["34i"]}}, "mechanism": "associative: the centre takes a new group, and the bond breaks afterwards", "lowest_path_found": [{"point": "the reactants' complex", "molecules": "Si₄H₁₄N₄ + NH₃ + 4 H₂O", "free_energy_at_25_C_kJ_per_mol": {"ωB97M-V": 24.0, "PBE0-D3(BJ)": 16.7, "r²SCAN-D4": 17.2, "LC-ωPBE-D3(BJ)": 24.1, "ωB97M-V in C-PCM": 25.8}, "energy_without_thermal_terms_by_ωB97M-V_kJ_per_mol": -42.3, "centre": "Si3", "centre's_charge": 1.74, "centre's_neighbours": [{"atoms": "Si3–N8", "group": "NH₂, which leaves", "length_ang": 1.729, "bond_order": 0.77, "charge": -1.01, "hydrogen_bonds_accepted": 1}, {"atoms": "Si3–N2", "group": "NH(Si)", "length_ang": 1.72, "bond_order": 0.77, "charge": -1.19, "hydrogen_bonds_accepted": 0, "angle_from_the_leaving_atom": 108}, {"atoms": "Si3–N4", "group": "NH(Si)", "length_ang": 1.714, "bond_order": 0.78, "charge": -1.19, "hydrogen_bonds_accepted": 0, "angle_from_the_leaving_atom": 108}, {"atoms": "Si3–N6", "group": "NH(Si)", "length_ang": 1.726, "bond_order": 0.75, "charge": -1.19, "hydrogen_bonds_accepted": 0, "angle_from_the_leaving_atom": 112}]}, {"point": "saddle 1", "what": "Between the two ends of its descents, Si3–O12 forms and H36 moves from O12 to N10.", "unstable_mode_per_cm": "788i", "that_mode_mostly_changes": ["N10–H36", "O12–H36"], "free_energy_at_25_C_kJ_per_mol": {"ωB97M-V": 68.4, "PBE0-D3(BJ)": 61.3, "r²SCAN-D4": 55.7, "LC-ωPBE-D3(BJ)": 62.9, "ωB97M-V in C-PCM": 81.4}, "energy_without_thermal_terms_by_ωB97M-V_kJ_per_mol": -4.1, "centre": "Si3", "centre's_charge": 1.68, "centre's_neighbours": [{"atoms": "Si3–N8", "group": "NH₂, which leaves", "length_ang": 1.759, "bond_order": 0.74, "charge": -0.98, "hydrogen_bonds_accepted": 1}, {"atoms": "Si3–N2", "group": "NH(Si)", "length_ang": 1.807, "bond_order": 0.62, "charge": -1.17, "hydrogen_bonds_accepted": 0, "angle_from_the_leaving_atom": 96}, {"atoms": "Si3–N4", "group": "NH(Si)", "length_ang": 1.744, "bond_order": 0.75, "charge": -1.17, "hydrogen_bonds_accepted": 0, "angle_from_the_leaving_atom": 121}, {"atoms": "Si3–N6", "group": "NH(Si)", "length_ang": 1.762, "bond_order": 0.71, "charge": -1.15, "hydrogen_bonds_accepted": 1, "angle_from_the_leaving_atom": 118}, {"atoms": "Si3–O12", "group": "OH₂", "length_ang": 2.08, "bond_order": 0.32, "charge": -0.77, "hydrogen_bonds_accepted": 1, "angle_from_the_leaving_atom": 85}], "other_changing_bonds": [{"atoms": "N10–H36", "length_ang": 1.318, "bond_order": 0.42}, {"atoms": "O12–H36", "length_ang": 1.192, "bond_order": 0.45}], "other_imaginary_modes_counted_as_real_per_cm": ["25i"]}, {"point": "intermediate 1", "what": "an adduct", "molecules": "Si₄H₁₅N₄O⁻ + NH₄⁺ + 3 H₂O", "free_energy_at_25_C_kJ_per_mol": {"ωB97M-V": 65.1, "PBE0-D3(BJ)": 59.5, "r²SCAN-D4": 54.3, "LC-ωPBE-D3(BJ)": 59.9, "ωB97M-V in C-PCM": 76.6}, "energy_without_thermal_terms_by_ωB97M-V_kJ_per_mol": -25.6, "centre": "Si3", "centre's_charge": 1.68, "centre's_neighbours": [{"atoms": "Si3–N8", "group": "NH₂, which leaves", "length_ang": 1.778, "bond_order": 0.71, "charge": -0.98, "hydrogen_bonds_accepted": 1}, {"atoms": "Si3–N2", "group": "NH(Si)", "length_ang": 1.756, "bond_order": 0.73, "charge": -1.16, "hydrogen_bonds_accepted": 0, "angle_from_the_leaving_atom": 121}, {"atoms": "Si3–N4", "group": "NH(Si)", "length_ang": 1.779, "bond_order": 0.69, "charge": -1.15, "hydrogen_bonds_accepted": 1, "angle_from_the_leaving_atom": 120}, {"atoms": "Si3–N6", "group": "NH(Si)", "length_ang": 1.852, "bond_order": 0.57, "charge": -1.17, "hydrogen_bonds_accepted": 0, "angle_from_the_leaving_atom": 92}, {"atoms": "Si3–O12", "group": "OH", "length_ang": 1.871, "bond_order": 0.46, "charge": -0.86, "hydrogen_bonds_accepted": 2, "angle_from_the_leaving_atom": 89}]}, {"point": "saddle 2", "what": "Between the two ends of its descents, H32 moves from N10 to N8.", "unstable_mode_per_cm": "1094i", "that_mode_mostly_changes": ["N8–H32", "N10–H32"], "free_energy_at_25_C_kJ_per_mol": {"ωB97M-V": 67.1, "PBE0-D3(BJ)": 55.8, "r²SCAN-D4": 50.6, "LC-ωPBE-D3(BJ)": 59.4, "ωB97M-V in C-PCM": 77.5}, "energy_without_thermal_terms_by_ωB97M-V_kJ_per_mol": -3.2, "centre": "Si3", "centre's_charge": 1.7, "centre's_neighbours": [{"atoms": "Si3–N8", "group": "NH₂, which leaves", "length_ang": 1.822, "bond_order": 0.6, "charge": -0.89, "hydrogen_bonds_accepted": 1}, {"atoms": "Si3–N2", "group": "NH(Si)", "length_ang": 1.855, "bond_order": 0.57, "charge": -1.17, "hydrogen_bonds_accepted": 0, "angle_from_the_leaving_atom": 91}, {"atoms": "Si3–N4", "group": "NH(Si)", "length_ang": 1.753, "bond_order": 0.75, "charge": -1.17, "hydrogen_bonds_accepted": 0, "angle_from_the_leaving_atom": 116}, {"atoms": "Si3–N6", "group": "NH(Si)", "length_ang": 1.753, "bond_order": 0.75, "charge": -1.16, "hydrogen_bonds_accepted": 0, "angle_from_the_leaving_atom": 119}, {"atoms": "Si3–O9", "group": "OH", "length_ang": 1.856, "bond_order": 0.47, "charge": -0.85, "hydrogen_bonds_accepted": 2, "angle_from_the_leaving_atom": 86}], "other_changing_bonds": [{"atoms": "N8–H32", "length_ang": 1.319, "bond_order": 0.42}, {"atoms": "N10–H32", "length_ang": 1.288, "bond_order": 0.45}]}, {"point": "intermediate 2", "what": "an adduct", "molecules": "Si₄H₁₆N₄O + NH₃ + 3 H₂O", "free_energy_at_25_C_kJ_per_mol": {"ωB97M-V": 10.1, "PBE0-D3(BJ)": 10.5, "r²SCAN-D4": 4.7, "LC-ωPBE-D3(BJ)": 8.5, "ωB97M-V in C-PCM": 18.8}, "energy_without_thermal_terms_by_ωB97M-V_kJ_per_mol": -68.6, "centre": "Si3", "centre's_charge": 1.7, "centre's_neighbours": [{"atoms": "Si3–N8", "group": "NH₃, which leaves", "length_ang": 2.104, "bond_order": 0.36, "charge": -0.77, "hydrogen_bonds_accepted": 0}, {"atoms": "Si3–N2", "group": "NH(Si)", "length_ang": 1.766, "bond_order": 0.71, "charge": -1.16, "hydrogen_bonds_accepted": 1, "angle_from_the_leaving_atom": 85}, {"atoms": "Si3–N4", "group": "NH(Si)", "length_ang": 1.745, "bond_order": 0.75, "charge": -1.17, "hydrogen_bonds_accepted": 0, "angle_from_the_leaving_atom": 86}, {"atoms": "Si3–N6", "group": "NH(Si)", "length_ang": 1.804, "bond_order": 0.61, "charge": -1.17, "hydrogen_bonds_accepted": 0, "angle_from_the_leaving_atom": 178}, {"atoms": "Si3–O9", "group": "OH", "length_ang": 1.678, "bond_order": 0.69, "charge": -0.89, "hydrogen_bonds_accepted": 1, "angle_from_the_leaving_atom": 87}]}, {"point": "saddle 3", "what": "Between the two ends of its descents, Si3–N8 breaks.", "unstable_mode_per_cm": "104i", "that_mode_mostly_changes": ["Si3–N8"], "free_energy_at_25_C_kJ_per_mol": {"ωB97M-V": 6.9, "PBE0-D3(BJ)": 11.4, "r²SCAN-D4": 3.7, "LC-ωPBE-D3(BJ)": 11.5, "ωB97M-V in C-PCM": 10.3}, "energy_without_thermal_terms_by_ωB97M-V_kJ_per_mol": -61.4, "note": "By ωB97M-V, with the thermal terms, it lies under a neighbouring minimum, and so is no barrier from that side.", "centre": "Si3", "centre's_charge": 1.73, "centre's_neighbours": [{"atoms": "Si3–N8", "group": "NH₃, which leaves", "length_ang": 2.463, "bond_order": 0.2, "charge": -0.8, "hydrogen_bonds_accepted": 0}, {"atoms": "Si3–N2", "group": "NH(Si)", "length_ang": 1.73, "bond_order": 0.77, "charge": -1.18, "hydrogen_bonds_accepted": 0, "angle_from_the_leaving_atom": 81}, {"atoms": "Si3–N4", "group": "NH(Si)", "length_ang": 1.73, "bond_order": 0.77, "charge": -1.17, "hydrogen_bonds_accepted": 0, "angle_from_the_leaving_atom": 81}, {"atoms": "Si3–N6", "group": "NH(Si)", "length_ang": 1.771, "bond_order": 0.66, "charge": -1.18, "hydrogen_bonds_accepted": 0, "angle_from_the_leaving_atom": 178}, {"atoms": "Si3–O9", "group": "OH", "length_ang": 1.665, "bond_order": 0.7, "charge": -0.89, "hydrogen_bonds_accepted": 1, "angle_from_the_leaving_atom": 83}]}, {"point": "the products' complex", "molecules": "Si₄H₁₂N₃O⁻ + NH₄⁺ + NH₃ + 3 H₂O", "free_energy_at_25_C_kJ_per_mol": {"ωB97M-V": -20.6, "PBE0-D3(BJ)": -29.9, "r²SCAN-D4": -35.1, "LC-ωPBE-D3(BJ)": -25.6, "ωB97M-V in C-PCM": -13.9}, "energy_without_thermal_terms_by_ωB97M-V_kJ_per_mol": -82.8, "centre": "Si3", "centre's_charge": 1.75, "centre's_neighbours": [{"atoms": "Si3–N8", "group": "NH₄, which leaves", "length_ang": 3.605, "bond_order": 0, "charge": -0.63, "hydrogen_bonds_accepted": 0}, {"atoms": "Si3–N2", "group": "NH(Si)", "length_ang": 1.733, "bond_order": 0.71, "charge": -1.2, "hydrogen_bonds_accepted": 0}, {"atoms": "Si3–N4", "group": "NH(Si)", "length_ang": 1.735, "bond_order": 0.72, "charge": -1.19, "hydrogen_bonds_accepted": 0}, {"atoms": "Si3–N6", "group": "NH(Si)", "length_ang": 1.734, "bond_order": 0.72, "charge": -1.19, "hydrogen_bonds_accepted": 0}, {"atoms": "Si3–O12", "group": "O", "length_ang": 1.605, "bond_order": 0.91, "charge": -1.03, "hydrogen_bonds_accepted": 3}], "imaginary_modes_counted_as_real_per_cm": ["10i"]}], "barrier": {"at_25_C_kJ_per_mol": {"ωB97M-V": 68.4, "PBE0-D3(BJ)": 61.3, "r²SCAN-D4": 55.7, "LC-ωPBE-D3(BJ)": 62.9, "ωB97M-V in C-PCM": 81.4}, "range_over_the_methods_kJ_per_mol": 25.7, "that_range_as_percent_of_ωB97M-V's_barrier": 38, "by_ωB97M-V_it_runs": "from the separate reactants to saddle 1", "its_parts_by_ωB97M-V_kJ_per_mol": {"energy_in_a_vacuum": 11.0, "the_continuum": -15.2, "zero_point_energy": 10.0, "thermal_enthalpy": -5.3, "minus_T_times_entropy": 67.8}, "the_same_rise_by_the_structures'_B3LYP-D4_kJ_per_mol": 80.7}, "rates": [{"celsius": 25, "barrier_by_ωB97M-V_kJ_per_mol": 68.4, "log10_of_the_rate_per_second_with_1_mol_per_L_of_etchant": {"ωB97M-V": 0.8, "PBE0-D3(BJ)": 2.1, "r²SCAN-D4": 3.0, "LC-ωPBE-D3(BJ)": 1.8, "ωB97M-V in C-PCM": -1.5}, "log10_of_the_dilute_rate_constant_from_the_separate_reactants_by_ωB97M-V_L_per_mol_s": 0.8}, {"celsius": 80, "barrier_by_ωB97M-V_kJ_per_mol": 80.9, "log10_of_the_rate_per_second_with_1_mol_per_L_of_etchant": {"ωB97M-V": 0.9, "PBE0-D3(BJ)": 1.9, "r²SCAN-D4": 2.8, "LC-ωPBE-D3(BJ)": 1.7, "ωB97M-V in C-PCM": -1.0}}], "net_reaction": {"about": "That bond's reaction with the neutral reagent, between separate molecules in the continuum with no explicit water, each at 1 mol/L but for water, which is pure. Against eight measured equilibria, ωB97M-V's net reactions are 28 kJ/mol (109%) too favourable for the four in which HF replaces a borate's OH, and 6 (47%) off on average for the rest.", "smiles": "N[Si](N[SiH3])(N[SiH3])N[SiH3] + O >> N + O[Si](N[SiH3])(N[SiH3])N[SiH3]", "free_energy_at_25_C_kJ_per_mol": {"ωB97M-V": -50.5, "PBE0-D3(BJ)": -47.7, "r²SCAN-D4": -52.7, "LC-ωPBE-D3(BJ)": -47.5, "CCSD(T)": -50.1, "ωB97M-V in C-PCM": -55.2}, "energy_without_thermal_terms_by_ωB97M-V_kJ_per_mol": -41.2}, "other_saddles_or_held_points": {"about": "These are the structures' own B3LYP-D4 energies, with no thermal terms, above the reactants' complex. None is on the paths above.", "list": [{"between": ["the reactants' complex", "intermediate 2"], "is_a_saddle": true, "energy_kJ_per_mol": 74.5, "changing_bonds_ang": ["Si–O 2.51"]}]}, "starts_in_the_search": 9775, "series": ["Si–NH₂, with NH₂ or NHSiH₃ on the centre, in which what changes is the number of NHSiH₃ groups on the centre", "Si(NHSiH₃)₃–NH₂ with each etchant"], "structures_ang": {"the separate cluster": ["N -1.683 1.967 0.838", "Si -0.598 0.756 0.290", "N 0.693 1.296 -0.725", "Si 1.184 0.576 -2.216", "N 0.126 0.011 1.661", "Si 1.791 -0.418 1.836", "N -1.451 -0.433 -0.621", "Si -1.485 -2.130 -0.303", "H -1.323 2.717 1.427", "H -2.371 2.342 0.186", "H 1.184 2.150 -0.459", "H 2.419 1.266 -2.667", "H 1.474 -0.873 -2.068", "H 0.166 0.707 -3.294", "H -0.473 -0.176 2.466", "H 2.691 0.764 1.925", "H 2.274 -1.250 0.705", "H 1.926 -1.196 3.094", "H -2.026 -0.116 -1.403", "H -2.265 -2.776 -1.390", "H -2.129 -2.464 0.996", "H -0.123 -2.722 -0.276"], "the reactants' complex": ["Si 0.811 0.571 -2.875", "N 0.337 -0.089 -1.352", "Si -0.991 0.432 -0.390", "N -0.644 0.561 1.284", "Si -0.740 1.983 2.249", "N -1.437 1.997 -0.963", "Si -2.984 2.511 -1.536", "N -2.272 -0.716 -0.574", "O 2.652 -1.767 1.618", "N 2.806 0.762 0.716", "O 1.501 -2.836 -0.607", "O 0.109 -2.073 2.736", "O -1.070 -3.149 0.415", "H 1.296 1.970 -2.746", "H -0.286 0.586 -3.880", "H 1.918 -0.265 -3.404", "H 0.748 -1.003 -1.132", "H -0.372 -0.293 1.785", "H -0.294 1.630 3.621", "H -2.116 2.542 2.335", "H 0.132 3.076 1.740", "H -0.714 2.719 -0.962", "H -4.054 2.276 -0.531", "H -3.392 1.798 -2.776", "H -2.904 3.963 -1.826", "H -2.552 -0.980 -1.519", "H -3.100 -0.617 0.014", "H -1.527 -2.346 0.061", "H 2.789 -0.799 1.330", "H 2.646 1.500 1.405", "H 3.488 -2.064 2.006", "H 2.018 0.782 0.062", "H 2.021 -2.545 0.184", "H 2.044 -3.499 -1.056", "H 1.038 -1.993 2.423", "H -0.358 -2.503 1.984", "H 3.645 1.021 0.193", "H -0.193 -3.144 -0.029"], "saddle 1": ["Si -2.217 -0.404 -2.607", "N -1.239 0.394 -1.449", "Si -0.474 -0.115 0.107", "N -1.271 1.091 1.083", "Si -2.647 2.008 0.604", "N 1.174 0.200 -0.428", "Si 1.651 0.226 -2.094", "N -1.070 -1.770 0.059", "O 0.719 -3.454 -1.232", "N 1.893 1.071 2.924", "O 1.520 2.950 0.447", "O 0.485 -0.709 1.854", "O 2.187 -2.828 1.130", "H -1.482 -1.362 -3.483", "H -2.851 0.609 -3.491", "H -3.295 -1.198 -1.953", "H -1.034 1.358 -1.714", "H -1.013 1.172 2.064", "H -2.369 3.009 -0.461", "H -3.800 1.189 0.142", "H -3.097 2.765 1.807", "H 1.923 -0.117 0.187", "H 1.213 1.456 -2.799", "H 3.140 0.213 -2.102", "H 1.198 -0.943 -2.892", "H -2.007 -1.894 -0.326", "H -1.024 -2.301 0.926", "H 0.038 -2.816 -0.866", "H 1.045 -3.031 -2.041", "H 1.508 1.393 3.816", "H 1.925 1.872 2.282", "H 2.853 0.761 3.095", "H 1.371 2.036 0.102", "H 0.631 3.255 0.682", "H -0.135 -1.017 2.532", "H 1.153 0.123 2.385", "H 1.607 -2.093 1.431", "H 1.788 -3.099 0.276"], "intermediate 1": ["Si -1.132 -2.033 1.274", "N -1.105 -0.698 0.201", "Si 0.281 0.276 -0.261", "N 1.016 0.058 -1.866", "Si 2.684 -0.353 -2.080", "N 1.462 -0.936 0.491", "Si 2.517 -0.887 1.834", "N 0.862 1.578 0.800", "O -0.577 -2.041 -2.977", "N -2.621 2.125 1.065", "O -0.696 1.491 3.080", "O -0.970 1.461 -0.989", "O -2.438 0.182 -2.928", "H -2.563 -2.432 1.423", "H -0.408 -3.246 0.801", "H -0.630 -1.736 2.643", "H -2.013 -0.436 -0.178", "H 0.648 0.661 -2.602", "H 3.027 -0.004 -3.490", "H 3.634 0.392 -1.211", "H 2.961 -1.803 -1.921", "H 1.444 -1.854 0.049", "H 1.840 -0.723 3.154", "H 3.298 -2.153 1.895", "H 3.490 0.242 1.756", "H 0.608 2.527 0.530", "H 1.857 1.584 1.026", "H -0.840 -2.645 -2.267", "H 0.027 -1.389 -2.536", "H -2.055 1.898 1.913", "H -2.902 3.110 1.089", "H -3.463 1.540 1.047", "H -0.749 0.575 3.391", "H -0.048 1.465 2.309", "H -2.022 1.926 0.206", "H -0.569 2.237 -1.406", "H -1.919 -0.642 -3.028", "H -1.937 0.682 -2.236"], "saddle 2": ["Si 3.006 0.655 -0.501", "N 1.463 1.255 -0.079", "Si -0.123 0.552 0.576", "N -1.006 1.070 -0.846", "Si -0.367 1.693 -2.316", "N 0.023 1.487 2.051", "Si 1.430 2.312 2.600", "N 0.554 -1.139 0.521", "O -1.668 -0.238 1.234", "N 0.578 -2.020 -1.932", "O -1.340 -1.480 3.614", "O -2.704 -2.270 -0.141", "O -2.286 -1.833 -2.795", "H 3.458 -0.397 0.454", "H 4.003 1.759 -0.487", "H 3.084 0.020 -1.852", "H 1.406 2.263 -0.227", "H -2.002 0.856 -0.873", "H 0.607 0.807 -3.006", "H 0.278 3.028 -2.190", "H -1.524 1.861 -3.244", "H -0.722 1.396 2.739", "H 1.121 2.796 3.978", "H 1.799 3.515 1.805", "H 2.652 1.470 2.711", "H 1.509 -1.217 0.879", "H -0.003 -1.813 1.049", "H 1.226 -1.481 -2.512", "H -2.384 0.400 1.362", "H -0.367 -1.930 -2.338", "H 0.856 -3.003 -1.978", "H 0.577 -1.589 -0.719", "H -1.454 -1.006 2.747", "H -0.602 -1.023 4.044", "H -3.625 -2.366 0.144", "H -2.342 -1.499 0.385", "H -2.516 -1.949 -1.838", "H -2.598 -0.944 -3.020"], "intermediate 2": ["Si 1.875 0.798 2.131", "N 0.387 0.030 1.679", "Si -0.403 0.309 0.125", "N -2.034 0.928 0.071", "Si -2.474 2.507 -0.464", "N 0.393 1.906 -0.139", "Si 1.347 2.368 -1.484", "N -1.274 -1.583 0.425", "O 0.300 -0.327 -1.260", "N -0.544 -2.544 -2.589", "O 2.657 -1.614 -0.860", "O 1.163 -3.346 0.707", "O -1.669 1.224 3.374", "H 2.952 0.727 1.110", "H 1.703 2.220 2.517", "H 2.366 0.070 3.334", "H -1.825 -1.627 1.286", "H -2.820 0.304 0.242", "H -2.020 3.601 0.436", "H -3.964 2.546 -0.475", "H -2.017 2.845 -1.837", "H 0.256 2.633 0.560", "H 1.738 3.796 -1.299", "H 0.640 2.281 -2.792", "H 2.609 1.593 -1.635", "H -1.902 -1.854 -0.335", "H -0.546 -2.309 0.493", "H -0.061 -2.577 -3.490", "H -0.074 -1.144 -1.717", "H -0.286 -3.399 -2.089", "H -1.544 -2.616 -2.794", "H 1.765 -2.781 0.166", "H 3.278 -1.063 -0.360", "H 1.870 -1.032 -1.018", "H -0.940 0.842 2.831", "H 0.259 -0.874 2.133", "H -2.367 1.383 2.720", "H 1.205 -4.221 0.296"], "saddle 3": ["Si 2.047 1.121 1.953", "N 0.545 0.374 1.560", "Si -0.380 0.734 0.143", "N -2.025 1.252 0.276", "Si -2.611 2.791 -0.236", "N 0.377 2.273 -0.301", "Si 1.151 2.631 -1.790", "N -1.404 -1.433 0.709", "O 0.055 -0.079 -1.243", "N -1.527 -1.815 -2.574", "O 2.358 -1.456 -1.036", "O 1.267 -3.256 0.707", "O 0.642 -2.367 3.247", "H 3.070 1.031 0.875", "H 1.925 2.558 2.316", "H 2.590 0.407 3.141", "H -1.754 -1.488 1.668", "H -2.730 0.605 0.621", "H -2.361 3.084 -1.671", "H -2.064 3.934 0.545", "H -4.085 2.778 -0.029", "H 0.373 3.030 0.381", "H 1.603 4.049 -1.738", "H 0.261 2.490 -2.974", "H 2.353 1.794 -2.058", "H -2.187 -1.673 0.099", "H -0.707 -2.174 0.606", "H -1.278 -1.812 -3.566", "H -0.575 -0.734 -1.691", "H -1.427 -2.780 -2.251", "H -2.524 -1.591 -2.524", "H 1.730 -2.621 0.102", "H 3.016 -0.869 -0.634", "H 1.542 -0.895 -1.137", "H 0.881 -2.698 2.349", "H 0.338 -0.459 2.110", "H -0.271 -2.661 3.380", "H 1.784 -4.074 0.667"], "the products' complex": ["Si -1.297 -0.967 -2.110", "N -0.230 -0.086 -1.091", "Si -0.600 0.590 0.462", "N -2.265 0.218 0.775", "Si -3.604 1.288 0.604", "N -0.508 2.308 0.243", "Si -0.299 3.125 -1.259", "N 0.995 -2.565 1.168", "O 2.922 0.442 -1.514", "N 2.239 -2.652 -1.368", "O -0.639 -0.426 4.019", "O 0.368 0.033 1.615", "O 2.916 0.505 1.227", "H -0.550 -1.346 -3.339", "H -1.812 -2.221 -1.493", "H -2.488 -0.174 -2.514", "H 0.754 -0.075 -1.369", "H -2.472 -0.697 1.174", "H -3.606 2.404 1.591", "H -4.851 0.505 0.810", "H -3.655 1.910 -0.744", "H -0.506 2.894 1.078", "H -1.342 2.769 -2.254", "H 1.017 2.856 -1.903", "H -0.379 4.587 -0.998", "H 0.743 -1.549 1.374", "H 1.471 -2.635 0.212", "H 2.577 1.293 -1.824", "H 2.942 0.523 -0.527", "H 1.615 -2.981 -2.108", "H 2.500 -1.690 -1.603", "H 3.088 -3.219 -1.428", "H -0.279 -0.233 3.102", "H -1.601 -0.418 3.909", "H 1.624 -2.922 1.893", "H 0.144 -3.134 1.168", "H 3.133 1.373 1.598", "H 1.934 0.367 1.421"]}, "run_times": ["search by a learned potential (OrbMol-v2) plus a model of solvation (38 atoms): 1,361 s on 32 vCPUs (AMD EPYC).", "convergence of saddles, with the descents to their ends, by B3LYP-D4 in C-PCM water, in PySCF, 4 runs (38 atoms): 1,067 to 1,709 s each on 16 vCPUs (AMD EPYC, Intel Xeon).", "relaxation of the lowest candidates by B3LYP-D4 in C-PCM water, in PySCF, 4 runs (38 atoms): 620 to 1,229 s each on 16 vCPUs (AMD EPYC, Intel Xeon).", "vibrations by B3LYP-D4 in C-PCM water, in PySCF, 7 runs (38 atoms): 1,338 to 2,098 s each on 32 vCPUs (AMD EPYC, Intel Xeon).", "def2-TZVPD single points in PySCF, in four functionals in SMD water, and in ωB97M-V also in C-PCM and a vacuum, 8 runs (38 atoms): 925 to 1,433 s each on 8 vCPUs (AMD EPYC, Intel Xeon).", "search by a learned potential (OrbMol-v2) plus a model of solvation, 3 runs (16 to 22 atoms): 337 to 445 s each on 16 vCPUs (AMD EPYC).", "relaxation of the lowest candidates by B3LYP-D4 in C-PCM water, in PySCF, 2 runs (21 to 22 atoms): 268 to 413 s each on 8 vCPUs (AMD EPYC).", "vibrations by B3LYP-D4 in C-PCM water, in PySCF, 2 runs (21 to 22 atoms): 444 to 590 s each on 16 vCPUs (AMD EPYC).", "relaxation of the lowest candidates by B3LYP-D4 in C-PCM water, in PySCF, 3 runs (3 to 16 atoms): 17 to 155 s each on 4 vCPUs (AMD EPYC, Intel Xeon).", "vibrations by B3LYP-D4 in C-PCM water, in PySCF, 3 runs (3 to 16 atoms): 7 to 267 s each on 4 vCPUs (AMD EPYC).", "search by a learned potential (OrbMol-v2) plus a model of solvation, 2 runs (3 to 4 atoms): 10 to 14 s each on 4 vCPUs (AMD EPYC).", "def2-TZVPD single points in PySCF, in four functionals in SMD water, and in ωB97M-V also in C-PCM and a vacuum, 5 runs (3 to 22 atoms): 14 to 417 s each on 4 vCPUs (AMD EPYC)."]}